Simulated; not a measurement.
{"step": "cyclo[C(CH2CH3)(Si)CHCHCHCH]* → (EtCp)* + Si*", "abbreviations": {"EtCp": "ethylcyclopentadienyl, C7H9"}, "face": "CsCl-type RuSi(110)", "about": "Part of a network of reactions for the thermal atomic layer deposition of RuSi on itself. The slab was cut from the crystal at rev-vdW-DF2's lattice (a = 2.931 Å), and is 6.3 Å thick, with its lowest 50% of atoms held and Ru and Si outermost. In rev-vdW-DF2 it had the lowest surface energy of 8 endings of 5 low-index faces that aren't polar, each in its smallest cell, at chemical potentials midway between those of the film's equilibria with its two neighbouring solids. In rev-vdW-DF2's tests of this slab with Cl, CO and an adatom, a finer k-mesh than the energies' moved an energy of adsorption by up to 0.03 eV (1.5%), a wider cell (where the site was the same) by 0.02 eV (1.1%), and more held layers by 0.04 eV (2.2%), where the percentages are of those energies' mean size. The film is taken to be this form of the crystal, though it may grow in another, or be amorphous.", "method": "Plane-wave PAW DFT in our DFT code. rev-vdW-DF2 made the structures and vibrations, from starts that learned potentials proposed, and r²SCAN+rVV10, optB88-vdW and RPBE are single points on those structures. optB88-vdW is close kin to rev-vdW-DF2, so their agreement shows little, and RPBE has no dispersion, so it binds large fragments too weakly. A star marks what is adsorbed. Each fragment is alone in its cell on a clean face, where a film that grows is crowded and rough. Energies are electronic, with no zero-point energy unless they say so. The slab is Ru32Si32, with its lowest 32 atoms held, in a cell of 0.97 nm² by 25 Å, with a dipole correction. Its k-mesh is 2×2 shifted for structures and 3×3 for energies, which are extrapolated from a Gaussian smearing of 0.2 eV. Each energy had a search for lower electronic states. rev-vdW-DF2's also tested for a magnet, and the other methods have spin only where it found one. Wavenumbers are with the slab held still, so by the reduced mass the stretch of a bond to one of its atoms is too low, by up to about half where that atom is much the lighter. Reactants and products are each at their lowest found, and apart, from runs that aren't among those timed here. Atoms count as bonded within 1.22 times the sum of their covalent radii plus 0.1 Å, and hollows of different stacking aren't told apart.", "search": "The learned potential PET-MAD began 18 scans and 40 guesses with the bonds half made, and refined the lowest, which it also tried at 24 other places. Another learned potential climbed from 32 copies of the lowest tops. DFT tried 2 of the lowest paths, and a lower one may exist. Moves between sites and conformers are taken to be faster than the step. One calculator jumped between all these structures, which is the likely cause of any warning on its trajectory's energy.", "known_errors": ["Against 15 barriers of small molecules on Ru, Rh, Ir and NiAl, derived from measurements (three are those of functionals that match molecular beams, one of them RPBE), the mean absolute error was 0.41 eV (46% of the mean size) in rev-vdW-DF2, 0.50 (55%) in r²SCAN+rVV10, 0.35 (39%) in optB88-vdW and 0.16 (18%) in RPBE. On average rev-vdW-DF2 put the 7 from the gas 0.56 eV (77%) too low, the 5 splittings on the surface 0.29 eV (31%) too low and the 3 recombinations 0.28 eV (22%) too high. In rev-vdW-DF2, 29 differences between them of over 0.2 eV (0.87 on average) were 58% off, and 86% had the right sign. So rev-vdW-DF2 missed our pass mark (0.2 eV and 25%, with differences under 50% off and 85% right in sign). RPBE met it. Trends between faces are barely tested. No measured case had a halogen, a precursor or a large ligand, or was on Mo or a silicide.", "A random 162 steps were searched again on PET-MAD alone, about three times as hard and from another seed. In rev-vdW-DF2 its top was over 0.1 eV lower (about 14% of a typical barrier) in 24, and that much higher in 11. Only 10 of the lower ones were converged saddles that lead to the products, and those were at most 0.5 eV lower.", "As a test of the program alone, VASP made r²SCAN+rVV10 single points on the same structures for 1099 steps of smaller fragments without spin. Its barriers differed from our DFT code's by a mean 0.004 eV (0.6% of their mean size), and by at most 0.03."], "outcome": "The top is a saddle that was converged on DFT's forces, with a negative curvature along its mode. DFT relaxations from its two sides gave the structures before and after it. Those could stop at 0.05 eV/Å, so either may be a shelf and no true minimum.", "top_above_the_reactants_eV": {"rev-vdW-DF2": 0.62, "r²SCAN+rVV10": 0.69, "optB88-vdW": 0.54, "RPBE": 0.52, "range": "0.17 eV, 29% of their mean size (0.15 eV without RPBE)"}, "reaction_energy_eV": {"rev-vdW-DF2": 0.14, "r²SCAN+rVV10": 0.19, "optB88-vdW": 0.11, "RPBE": 0.29, "range": "0.18 eV, 99% of their mean size (0.08 eV without RPBE)", "signs": "agree"}, "rates": {"about": "By transition-state theory, at kT/h over the highest in free energy of the top and the two sides, with no tunnelling, diffusion or count of equivalent paths. Where two fragments meet, a constant is per site, and is to be multiplied by both coverages. The adsorbate's atoms vibrate harmonically on a rigid slab, with imaginary modes and those under 50 cm⁻¹ raised to that, which understates the entropy of what is loosely bound.", "°C": [200, 300, 400], "forward": {"rev-vdW-DF2_zero_point_change_to_the_top_eV": -0.04, "rev-vdW-DF2_prefactor_over_the_top_at_300_°C_per_s": "4.1e+13", "log10_rate_constant_per_s": {"rev-vdW-DF2": [7.3, 8.5, 9.3], "r²SCAN+rVV10": [6.6, 7.9, 8.8], "optB88-vdW": [8.3, 9.3, 10.0], "RPBE": [8.4, 9.4, 10.1], "range": [1.8, 1.5, 1.3], "range_without_RPBE": [1.7, 1.4, 1.2]}}, "backward": {"rev-vdW-DF2_zero_point_change_to_the_top_eV": -0.01, "rev-vdW-DF2_prefactor_over_the_top_at_300_°C_per_s": "1.5e+13", "log10_rate_constant_per_s": {"rev-vdW-DF2": [8.1, 9.0, 9.7], "r²SCAN+rVV10": [7.9, 8.9, 9.6], "optB88-vdW": [8.7, 9.5, 10.1], "RPBE": [10.7, 11.2, 11.5], "range": [2.8, 2.3, 1.9], "range_without_RPBE": [0.8, 0.6, 0.5]}}}, "in_rev-vdW-DF2": {"apart": {"cyclo[C(CH2CH3)(Si)CHCHCHCH]*": "Si to 2 Ru and 1 Si; C to 1 Ru (×4)", "(EtCp)*": "C to 1 Si; C to 1 Ru (×4)", "Si*": "Si to 2 Ru and 2 Si"}, "along_the_path": {"before": {"eV_against_the_top_on_the_structures_mesh": -0.58, "parting_C8–Si9_Å": 1.98, "bonded": "Si to 2 Ru and 1 Si; C to 1 Ru (×4)"}, "top": {"eV_against_the_top_on_the_structures_mesh": 0.0, "parting_C8–Si9_Å": 2.51, "bonded": "Si to 2 Ru and 1 Si; C to 1 Ru (×3)"}, "after": {"eV_against_the_top_on_the_structures_mesh": -0.11, "parting_C8–Si9_Å": 3.23, "bonded": "Si to 2 Ru and 2 Si; C to 1 Ru (×3)"}}, "at_the_top": {"bonds_to_the_slab_Å": {"Si9–Ru(s)": [2.35, 2.36], "Si9–Si(s)": [2.58], "C12–Ru(s)": [2.36], "C14–Ru(s)": [2.33], "C16–Ru(s)": [2.49]}, "own_bonds_Å": {"C1–C5": 1.53, "C5–C8": 1.53, "C8–C10": 1.42, "C10–C12": 1.43, "C12–C14": 1.48, "C8–C16": 1.47, "C14–C16": 1.42}, "bader_charge_e": 0.21, "bader_charges_e": {"C1": 0.02, "C5": 0.06, "C8": -0.14, "Si9": 0.52, "C10": -0.06, "C12": -0.14, "C14": -0.13, "C16": -0.11}, "work_function_eV": {"clean": 5.14, "with_it": 4.12}, "d_band_centre_of_the_bonded_atoms_when_clean_eV": -1.33, "largest_move_of_a_slab_atom_Å": 0.18, "wavenumbers_cm-1": "140i 60 73 102 113 133 150 199 235 243 266 305 335 400 550 579 626 656 752 771 788 834 849 884 949 964 1010 1037 1045 1050 1162 1195 1242 1276 1291 1313 1348 1370 1412 1425 1444 1449 2893 2932 2941 3007 3014 3055 3072 3096 3116", "structure_Å": "C1 0.00 0.00 4.01; H2 0.24 -0.56 4.92; H3 -1.07 -0.16 3.80; H4 0.57 -0.44 3.18; C5 0.32 1.48 4.20; H6 1.39 1.61 4.45; H7 -0.24 1.86 5.07; C8 -0.05 2.39 3.03; Si9 1.95 1.61 1.73; C10 0.39 3.73 2.88; H11 1.34 4.12 3.24; C12 -0.61 4.53 2.24; H13 -0.69 5.59 2.48; C14 -1.80 3.66 2.11; H15 -2.81 4.04 2.28; C16 -1.40 2.33 2.46; H17 -2.11 1.54 2.70; Si(s) 0.57 2.66 -0.18; Ru(s) 1.45 0.19 -0.08; Ru(s) 3.13 2.63 -0.05; Ru(s) -0.26 5.00 -0.04; Ru(s) -1.88 2.62 0.03"}}, "run_times": ["a search for a fragment's poses with the learned potential PET-MAD (81 atoms): 577 s on 16 vCPUs (AMD EPYC).", "a search for a step's saddles with the learned potential PET-MAD (81 atoms): 784 s on 16 vCPUs (AMD EPYC).", "rev-vdW-DF2 search for a saddle and its ends in our DFT code, with the learned potential PET-MAD choosing the steps (81 atoms): 760 s on 16 vCPUs (Intel Xeon).", "rev-vdW-DF2 relaxation of a slab in our DFT code (64 atoms): 22 s on 16 vCPUs (AMD EPYC).", "rev-vdW-DF2 single point on a slab in our DFT code, with a search for lower electronic states, 3 runs (64 to 81 atoms): 13 to 408 s each on 16 vCPUs (AMD EPYC, Intel Xeon).", "r²SCAN+rVV10 single point on a slab in our DFT code, with a search for lower electronic states, 2 runs (64 to 81 atoms): 79 to 269 s each on 16 vCPUs (AMD EPYC, Intel Xeon).", "optB88-vdW single point on a slab in our DFT code, with a search for lower electronic states, 2 runs (64 to 81 atoms): 22 to 59 s each on 16 vCPUs (AMD EPYC, Intel Xeon).", "RPBE single point on a slab in our DFT code, with a search for lower electronic states, 2 runs (64 to 81 atoms): 19 to 26 s each on 16 vCPUs (AMD EPYC).", "searches for saddles and their ends with a learned potential, and not DFT (81 atoms): 24 s on one shared H100.", "rev-vdW-DF2 force constants of an adsorbate by finite differences in our DFT code, 3 runs (81 atoms): 491 to 886 s each on 16 vCPUs (AMD EPYC, Intel Xeon)."]}